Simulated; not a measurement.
{"formula": "Rb2KRhF6", "space_group": "Fm-3m", "property": "dielectric response", "method": {"name": "r²SCAN perturbation theory, at 0 K", "program": "dft"}, "notes": ["The indices and the reflectance, at normal incidence, hold well below the gap and above the vibrations, and the polarisability is by Clausius and Mossotti's relation.", "Tensors have x along a and y in the plane of a and b, and a Born tensor is that of the atom at its site's listed position, with a row for each direction of the field.", "The listed frequencies are harmonic, at Γ and transverse, with each degenerate set given once, and a negative one is imaginary. Stability away from Γ wasn't calculated.", "The remaining notes are on the crystal's structure and ground state.", "In our tests on compounds of Rh, Ir, Pd, Pt or Au with oxygen or a halogen, the gap in r²SCAN was typically 30 to 50% narrower than HSE06's, which may itself be too wide."], "caution": "Some of these results are doubtful; see the notes after them.", "values": {"static_permittivity": null, "electronic_permittivity": 2.25, "ionic_permittivity": null, "refractive_index": 1.5, "principal_refractive_indices": [1.5, 1.5, 1.5], "birefringence": 0.0, "reflectance_below_the_gap": 0.04, "electronic_polarisability_Å3_per_formula_unit": 12.4, "static_permittivity_tensor": null, "electronic_permittivity_tensor": [[2.25, 0, 0], [0, 2.25, 0], [0, 0, 2.25]], "born_charges_e": [{"site": "Rb", "mean": 1.23}, {"site": "K", "mean": 1.32}, {"site": "Rh", "mean": 2.44}, {"site": "F", "mean": -1.04, "tensor": [[-1.78, 0, 0], [0, -0.66, 0], [0, 0, -0.66]]}], "infrared_active_frequencies_cm-1": [60, 184, 269, 528], "permittivity_that_each_adds": null, "other_optical_frequencies_cm-1": [-53, 59, 185, 198, 517, 560], "highest_polar_longitudinal_frequency_cm-1": 579}, "structure": {"cell": {"a": 8.902}, "sites": [["Rb", "8c", 0.25, 0.25, 0.25], ["K", "4a", 0, 0, 0], ["Rh", "4b", 0.5, 0.5, 0.5], ["F", "24e", 0.2776, 0, 0]], "relaxed_in": "r²SCAN", "starting_structure": "a measured one from the Crystallography Open Database"}, "ground_state": {"method": "r²SCAN", "program": "dft", "energy_above_hull_meV_per_atom": 0, "magnetic_order": "none"}, "notes_on_the_results": {"notes": ["The static permittivity is too unsure to count as a result. A vibration at Γ is imaginary, at 53i cm⁻¹, so in r²SCAN the crystal would distort, unless zero-point motion or heat holds it. The ions' response holds only at a minimum. Moving the atoms along the vibration at 53i cm⁻¹ would lower the space group to I4/m, R-3 or C2/m, or further, depending on how its components are combined. As calculated, the static permittivity would be 8.56.", "The lowest optical vibration's kinetic energy is 100% F, and the highest one's 100% F.", "The structure's symmetry forbids piezoelectricity."], "on_the_method": {"known_error": "In our tests against measurements, in r²SCAN, electronic permittivities under 5, in transition metals' compounds, were typically 10% off (4 crystals)."}}, "run_times": {"this_property": ["r²SCAN DFPT Γ-point phonons, permittivity and Born charges with their ground state (10 atoms, 5×5×5 k-mesh, further k-points of its own for the field's response): 18 s on 16 vCPUs (AMD EPYC)."]}}